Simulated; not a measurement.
{"film": "amorphous SiBCN with 8% H", "guest": "Rb", "method": "Plane-wave PAW DFT in our DFT code, at Γ, in fixed periodic cells with one added atom of the guest. Many starts were proposed by a learned potential, and r²SCAN found every structure here, with a cutoff of 330 eV, coarse grids and a held total spin. Energies are single points at those structures, with a free spin and the program's search for lower electronic states, in r²SCAN, r²SCAN+rVV10 and PBEsol at 570 eV, and in HSE06 and DD-PBE0 at 510 eV. (The cutoffs are smooth, and the program's warnings quote their upper ends, 10% higher.) Another method may prefer another site, spin or path than r²SCAN's. DD-PBE0 is PBE0 with 1/ε∞ of exact exchange, here 0.27. A full shell with a wide gap was tested for a magnetic state only in r²SCAN. There is no spin–orbit coupling, and no thermal or zero-point term. A cell's highest filled and lowest empty Kohn–Sham levels are given where they lie at the guest, shifted for its images, which can put them outside the gap.", "cells": "The film is modelled by 5 periodic cells, with no surface, which were chosen from 12 for a low energy and a wide gap. Each was built from chosen groups, with no dangling bond, by Wooten, Winer and Weaire's bond switching on our own rough springs, at a chosen 2.3 g/cm³, so its chemistry is assumed, and a deposited film has more defects. The learned potential PET-MAD-S 1.6 then relaxed each, with or without a brief anneal, and kept whichever of 20 or more local disturbances lowered it, and r²SCAN+rVV10 relaxed it to zero stress. This record uses 3 of them. Once relaxed, the first has a threefold Si, a twofold B and two threefold C, and the second a twofold N.", "check_against_measurements": "We found no measured energy of solution or charge level to check these against. Ten ions' bonds in silica, two silicate glasses and As₂Se₃ were a mean of 3.7% from those in X-ray absorption, and mostly too long, which missed our mark of 3%. The measured ions have compensating charges nearby, which these lack, and six are in a glass of another composition.", "known_errors": "Cells scatter by a median 0.14 eV, and in 10 trials another seed's first search moved the stablest energy by a mean of 0.15 eV (each about 6% of a typical one), and at worst by 0.65 eV. In cells four times as large, 9 energies at charge +1 moved by a mean of 0.02 eV (about 1%), 16 at +2 by 0.10 eV (2%), and 10 at higher charges by 0.25 eV (5%), and at worst by 0.53 eV. About a tenth of charged sites have a potential that is centred away from the guest, and can be further off. VASP's r²SCAN, at the same structures, differed from 21 energies of solution by a mean of 0.04 eV (1.5%). A search twice as hard found a site over 0.1 eV lower for 16 of 81 charges, and ended that much higher for 3. Real films have rarer and deeper sites, and other defects, than a few small cells do, and their density may differ.", "film_alone": {"atoms_in_a_cell": {"Si": 28, "B": 24, "N": 54, "C": 8, "H": 10}, "density_g_per_cm3": 2.4, "r²SCAN_permittivity_at_Γ_as_a_median_of_three_cells": {"static": 6.78, "optical": 3.76}, "gap_at_Γ_eV": {"r²SCAN": 2.57, "r²SCAN+rVV10": 2.55, "PBEsol": 2.1, "HSE06": 3.32, "DD-PBE0": 4.23}, "flaws_summed_over_these_cells": {"Si with 3 bonds": 1, "Si with 5 bonds": 1, "B with 2 bonds": 1, "N with 4 bonds": 4, "C with 3 bonds": 2, "N with 2 bonds": 1, "B with 4 bonds": 2}}, "definitions": "An energy of solution is that of moving one atom from its own crystal (bcc Rb, relaxed in each semilocal method on a dense mesh), or from the vacuum, to the lowest site found in a cell. Any electrons go to or from the middle of that method's gap. A real contact sets another Fermi level, and each eV higher adds the charge × 1 eV, so a negative energy needn't mean that the metal dissolves. A charge is the whole cell's, and needn't be the guest's oxidation state. Its images are corrected by Kumagai and Oba's scheme. Charges from 0 to +1 were tried. A learned potential relaxed over 100 starts in a cell, in its voids and its bonds, and at each charge r²SCAN relaxed the lowest few and some others. The guest replaces no atom, so a slow reaction with the film could end lower. A charge has values only if r²SCAN leaves no loose electron, hole or spin in the film in at least half of the cells, though the film's own bonds may take up or give a pair of electrons. A level under 0 or over the gap lies in a band. Two of the film's atoms count as bonded up to 0.33 Å over their covalent radii's sum, unless both are Si, Ge, B or P and they share two or more N, O or C neighbours. A bond is listed as broken or made only if their distance also changes by over 0.5 Å, and a metal's contacts with metals, Si or Ge aren't listed.", "stablest_charge_at_mid-gap": {"r²SCAN": "+1", "r²SCAN+rVV10": "+1", "PBEsol": "+1", "HSE06": "+1", "DD-PBE0": "+1"}, "its_mean_energy_of_solution_eV": {"from_its_crystal": {"r²SCAN": -1.81, "r²SCAN+rVV10": -2.07, "PBEsol": -1.8}, "from_the_free_atom": {"r²SCAN": -2.56, "r²SCAN+rVV10": -2.9, "PBEsol": -2.63, "HSE06": -2.52, "DD-PBE0": -2.55}}, "references'_moments_μB": {"the_free_atom": 1.0}, "methods_agree_on": {"the_sign_from_its_crystal": true, "the_sign_from_the_free_atom": true}, "by_charge": {"+1": {"mean_from_its_crystal_eV": {"r²SCAN": -1.81, "r²SCAN+rVV10": -2.07, "PBEsol": -1.8}, "mean_from_the_free_atom_eV": {"r²SCAN": -2.56, "r²SCAN+rVV10": -2.9, "PBEsol": -2.63, "HSE06": -2.52, "DD-PBE0": -2.55}, "r²SCAN_lowest_sites": {"cell 1": {"charge_correction_in_that_eV": 0.29, "film's_bonds_changed": {"made": {"B–N": 1}}, "neighbours_Å": "N 3.11, N 3.14, N 3.21, B 3.30, N 3.35, N 3.40, B 3.46", "guest's_Bader_charge_e": 0.88, "cell's_moment_μB": 0, "atoms_within_3.6_Å_of_the_guest_xyz": "N 1.72 2.53 0.55; N 0.60 -0.93 2.94; N 1.80 -2.02 -1.72; H -0.32 -1.34 2.96; B 1.71 1.15 -2.58; B 1.65 -1.76 2.33; N 2.77 0.94 -1.64; N -2.68 0.18 -2.09; B -2.10 -1.11 -2.51; H 0.14 -3.01 1.78; N 1.13 -2.93 1.56"}, "cell 2": {"charge_correction_in_that_eV": 0.29, "film's_bonds_changed": {"broken": {"Si–N": 1, "B–C": 1, "B–N": 1}, "made": {"B–N": 3}}, "neighbours_Å": "N 3.07, N 3.09, N 3.15, N 3.24, N 3.26, N 3.47", "guest's_Bader_charge_e": 0.88, "cell's_moment_μB": 0, "atoms_within_3.6_Å_of_the_guest_xyz": "N -2.11 -1.02 -1.98; N -0.69 0.44 2.98; N -0.89 2.81 -1.13; N -2.88 1.08 -1.02; N 0.37 -0.17 -3.24; H 1.02 -3.03 -0.93; N -0.14 3.03 1.69; Si 0.26 -1.01 3.38; H -1.69 0.36 3.11; N 0.02 -2.52 2.55; B 0.04 1.18 -3.40"}, "cell 3": {"from_its_crystal_eV": -1.81, "charge_correction_in_that_eV": 0.35, "film's_bonds_changed": "none", "neighbours_Å": "H 2.77, N 3.11, N 3.28, N 3.30, N 3.36", "guest's_Bader_charge_e": 0.9, "cell's_moment_μB": 0, "atoms_within_3.6_Å_of_the_guest_xyz": "H -1.26 2.44 -0.38; N 2.54 -1.02 1.48; H -1.27 1.00 -2.81; N 1.70 0.57 -2.75; N 3.17 0.50 -0.76; N 0.49 0.17 3.32; H -0.35 -0.41 3.33; N -1.63 3.04 0.35; N 0.36 2.82 -2.13"}}}}, "charges_with_no_value": {"0": "In r²SCAN much of the spin lies in the film, away from the guest, in most or all of the cells."}, "doubts": ["Some of these results are doubtful; see the notes after them."], "notes_on_the_results": {"doubts": ["At charge +1 in cell 1, the guest binds to or undoes a flaw of the cell's own (B with 2 bonds), which may hold some of the charge, and may be rarer in a real film.", "At charge +1 in cell 1, the film ends 0.06 eV lower in r²SCAN once the guest is taken out again, and that gain isn't counted.", "At charge +1 in cell 2, the guest binds to or undoes a flaw of the cell's own (N with 2 bonds), which may hold some of the charge, and may be rarer in a real film.", "At charge +1 in cell 2, the film ends 2.07 eV lower in r²SCAN once the guest is taken out again, and that gain isn't counted."]}, "run_times": ["the guest's starting places, by geometry alone, 3 runs: 13 to 16 s each on 4 vCPUs (AMD EPYC 9755).", "relaxations with a learned potential, and not DFT, 12 runs (125 atoms): 4 to 38 s each on one shared H100.", "relaxations at each charge, in r²SCAN at the searches' cutoff, in our DFT code, 3 runs (125 atoms): 47 to 55 s each on one H100.", "single points in r²SCAN, then r²SCAN+rVV10, then PBEsol, with the search for lower states, in our DFT code, 6 runs (124 to 125 atoms): 41 to 111 s each on 8 vCPUs (AMD EPYC, AMD EPYC 9755).", "single points in HSE06, then DD-PBE0, with the search for lower states, in our DFT code, 3 runs (124 atoms): 13 to 15 s each on one H200.", "relaxations of the film with the guest taken out, in r²SCAN at the searches' cutoff, in our DFT code, 4 runs (124 atoms): 59 to 107 s each on 4 vCPUs (AMD EPYC 9755).", "single points in r²SCAN, with the search for lower states, in our DFT code, 3 runs (124 atoms): 45 to 64 s each on 8 vCPUs (AMD EPYC 9755).", "single points in HSE06, then DD-PBE0, with the search for lower states, in our DFT code, 3 runs (125 atoms): 15 to 33 s each on one H100.", "relaxations at each charge, in r²SCAN at the searches' cutoff, in our DFT code: 2 s on 4 vCPUs (AMD EPYC 9755).", "the free atom in r²SCAN, in our DFT code (1 atoms): 24 s on 8 vCPUs (AMD EPYC).", "the free atom in r²SCAN+rVV10, in our DFT code (1 atoms): 31 s on 8 vCPUs (AMD EPYC).", "the free atom in PBEsol, in our DFT code (1 atoms): 10 s on 8 vCPUs (AMD EPYC).", "the free atom in HSE06, in our DFT code (1 atoms): 27 s on 8 vCPUs (AMD EPYC).", "the free atom in DD-PBE0, in our DFT code (1 atoms): 44 s on 8 vCPUs (AMD EPYC 9755).", "the guest's own crystal, relaxed in r²SCAN, in our DFT code (1 atoms): 12 s on 8 vCPUs (AMD EPYC).", "the guest's own crystal, relaxed in r²SCAN+rVV10, in our DFT code (1 atoms): 15 s on 8 vCPUs (AMD EPYC).", "the guest's own crystal, relaxed in PBEsol, in our DFT code (1 atoms): 9 s on 8 vCPUs (AMD EPYC)."]}